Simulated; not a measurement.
{"formula": "BaPd4F12", "space_group": "Im-3m", "property": "magnetic moments under pressure", "method": {"name": "r²SCAN, from cells of slightly less and more volume with the shape and atoms relaxed, at 0 K", "program": "dft", "known_error": "In our tests of r²SCAN on three strongly magnetic metals, the net moment's fall with pressure was within 12% of the measured one in two of them, but three times too small in YFe₂, and in 29 crystals whose d ln m/d ln V was 1 or more, another meta-GGA found no magnetic order in half, and typically differed by a factor of two in the rest."}, "notes": ["The remaining notes are on the crystal's structure and ground state.", "Without a U, r²SCAN can turn an insulating oxide or halide with moments into a metal.", "r²SCAN can give a metal moments that are too large, or that the real one lacks, and can choose the wrong order."], "caution": "Some of these results are doubtful; see the notes after them.", "structure": {"cell": {"a": 8.28}, "sites": [["Ba", "2a", 0, 0, 0], ["Pd", "8c", 0.25, 0.25, 0.25], ["F", "24h", 0, 0.2372, 0.2372]], "relaxed_in": "r²SCAN", "starting_structure": "a calculated one from the Open Quantum Materials Database"}, "values": {"log_moment_slope_with_log_volume": 1.11, "hydrostatic_bulk_modulus_GPa": 88.3}, "ground_state": {"method": "r²SCAN", "program": "dft", "energy_above_hull_meV_per_atom": 75, "magnetic_order": "antiferromagnetic"}, "notes_on_the_results": {"notes": ["With 2% less and more volume (steps of 0.02 in ln V), and the shape and atoms relaxed, in the same magnetic order, the pressure changes by +1.86 and −1.67 GPa, which is a bulk modulus of 88.3 GPa.", "The integral of the spin density's size, which is 0.24 μB per atom, changes by −2.27% when squeezed and by +2.19% when stretched, so d ln m/d ln V is 1.11.", "Its elastic constants didn't settle whether the structure is mechanically stable, and these results are for it with its symmetry kept.", "The remaining notes are on the crystal's structure and ground state.", "In its magnetic order, a distortion strains the crystal by up to 1.8% and shifts atoms by up to 0.02 Å, which is averaged out in the structure that is given."]}, "run_times": {"this_property": ["r²SCAN relaxation in a fixed cell, 5 runs (17 atoms, 7×7×7 k-mesh, spin-polarised): from 42 s (2 steps) to 67 s (3 steps) on 16 vCPUs (Intel Xeon), summing to 4.2 min."]}}